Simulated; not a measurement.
{"formula": "InPS4", "space_group": "P2_1/c", "property": "effective masses", "method": {"name": "r²SCAN+rVV10 without spin–orbit coupling or phonons, as the bare bands' conductivity masses, averaged over each edge's carriers at 300 K", "program": "The DFT code and BoltzTraP2 26.3.1", "known_error": "In our tests against HSE06 with spin–orbit coupling, r²SCAN's mean masses were 8% off for the electrons of 12 semiconductors and 13% off for the holes of nine, which were mostly too light."}, "notes": ["The layers lie in the bc plane.", "A carrier's mass is the harmonic mean over directions.", "The distance to the next band is the least at one k-point, among the states within 0.1 eV of the edge.", "Coordinates of k are in the reciprocal axes of the conventional cell.", "The remaining notes are on the crystal's structure and ground state.", "The gap in r²SCAN+rVV10 is typically 20 to 30% too narrow, by our tests."], "caution": "The crystal's structure or ground state is in some doubt; see the notes after the results.", "values": {"electron_mass_mₑ": 0.75, "electron_masses_by_direction_mₑ": {"along b": 0.59, "at 2° from the normal to the ab plane": 0.67, "at 2° from a": 1.2}, "electron_mass_within_layers_mₑ": 0.69, "electron_density_of_states_mass_mₑ": 0.75, "effective_density_of_conduction_states_at_300_K_per_cm3": 1.6e+19, "conduction_bottom_at": "zone-boundary point k = (0.5, 0, −1)", "distance_to_the_next_conduction_band_eV": 0.56, "hole_mass_mₑ": 2.1, "hole_masses_by_direction_mₑ": {"at 5° from c": 1.0, "along b": 2.5, "at 5° from the normal to the bc plane": 13}, "hole_mass_within_layers_mₑ": 1.5, "hole_density_of_states_mass_mₑ": 3.3, "effective_density_of_valence_states_at_300_K_per_cm3": 1.5e+20, "valence_top_at": "zone-boundary point k = (0.5, 0, −1)", "distance_to_the_next_valence_band_eV": 0.08}, "structure": {"cell": {"a": 8.393, "b": 8.218, "c": 11.914, "beta": 134.8}, "sites": [["In", "4e", 0.1212, 0.0238, 0.3812], ["P", "4e", 0.1554, 0.2574, 0.6495], ["S", "4e", 0.1827, 0.7597, 0.982], ["S", "4e", 0.2351, 0.2146, 0.0224], ["S", "4e", 0.2814, 0.0446, 0.7764], ["S", "4e", 0.3035, 0.034, 0.2848]], "relaxed_in": "r²SCAN+rVV10", "starting_structure": "a guess, made by putting other elements into another crystal's structure, and relaxing or resizing it with learned potentials"}, "ground_state": {"method": "r²SCAN+rVV10", "program": "dft", "energy_above_hull_meV_per_atom": 24, "magnetic_order": "none"}, "notes_on_the_results": {"notes": ["The remaining notes are on the crystal's structure and ground state.", "Another structure of this formula, a measured one (COD 2106498) in space group I-4, lies 23 meV per atom below the crystal."]}, "run_times": {"this_property": ["r²SCAN+rVV10 single point with band energies, 6 runs (24 atoms, 3×3×3 k-mesh): from 8 s (bands at 19 k-points) to 62 s (bands at 320 k-points) on 16 vCPUs (AMD EPYC), summing to 3.3 min.", "BoltzTraP2, band interpolation and Boltzmann transport (24 atoms, 8 bands, 503 irreducible k-points): 12 s on 4 vCPUs (AMD EPYC).", "Together these used 54 vCPU-minutes."]}}